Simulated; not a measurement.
{"formula": "ScHfB4", "space_group": "P6/mmm", "property": "Bader charges", "method": {"name": "r²SCAN, with Bader's analysis of the density", "program": "our DFT code", "known_error": "In our tests on over 100 crystals, our DFT code's and VASP's mean charges of an element differed by 0.01 e in the median, and by about 0.3 e at most, in perchlorates, where our DFT code's match a calculation with all the electrons."}, "notes": ["A Bader charge is not an oxidation state: in a salt it's usually smaller, and in an alloy it also counts how the atoms share the space.", "Our own script averages the atoms' charges, and gives any maximum of the density on a bond between two like atoms of a non-metal or metalloid to those atoms.", "Electrons between the atoms, as in an electride, count as an atom's unless the density has a maximum there.", "The values leave out spin–orbit coupling."], "caution": "The crystal's structure or ground state is in some doubt; see the notes after the results.", "structure": {"cell": {"a": 3.137, "c": 7.014}, "sites": [["Sc", "1a", 0, 0, 0], ["Hf", "1b", 0, 0, 0.5], ["B", "4h", "1/3", "2/3", 0.2519]], "relaxed_in": "r²SCAN", "starting_structure": "a calculated one, made by putting other elements into a structure from the Materials Project or the Crystallography Open Database and relaxing it with the learned potential PET-OMat"}, "values": {"mean_charges_e": {"Sc": 1.56, "Hf": 1.73, "B": -0.82}, "mean_basin_volumes_Å3": {"Sc": 9.4, "Hf": 11.4, "B": 9.7}}, "ground_state": {"method": "r²SCAN", "program": "our DFT code", "energy_above_hull_meV_per_atom": 5, "magnetic_order": "none"}, "notes_on_the_results": {"notes": ["The remaining notes are on the crystal's structure and ground state.", "Another structure of this formula, one from OQMD in space group Immm, lies 5 meV per atom below the crystal."]}, "run_times": {"this_property": ["Our DFT code, r²SCAN single point with Bader charges (6 atoms, 1,792 k-points): 10 s on 4 vCPUs (AMD EPYC)."]}}